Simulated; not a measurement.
{"property": "capture of carriers at a defect's level", "host": "SiGe, ordered as zinc blende (the real alloy is random)", "formula": "SiGe", "space_group": "F-43m", "defect": "a vacancy of Si", "symbol": "v_Si", "level": "(+1/0)", "series": ["Capture at the levels of v_Si in SiGe, ordered as zinc blende (the real alloy is random)", "Capture at the (+1/0) level of v_Si in SiGe, ordered as zinc blende (the real alloy is random), alone and with a neighbouring defect", "Capture at the (+1/0) level of defects on a site of Si in SiGe, ordered as zinc blende (the real alloy is random)", "Capture at the (+1/0) level of a vacancy on a group-IV site, in several hosts"], "method": "Every value is calculated by DFT, and not measured, in our plane-wave PAW DFT code. Each is under its method's name: the screened hybrid HSE06; DD-r²SCAN, which is r²SCAN with a share of 1/ε∞ = 0.081 of unscreened exact exchange; the middle-range hybrid HISS; or plain r²SCAN, whose gap is too narrow. The cell has 216 sites, on r²SCAN's lattice, with a shifted 2×2×2 k-mesh and smooth cutoffs centred on 360 eV (HSE06 and HISS) and 390 eV (DD-r²SCAN and r²SCAN). The defect's runs and the band edges take large frozen cores for Ge. Each charge's start came from a search of many sites, shapes and spins in r²SCAN and HSE06, on an earlier build. HSE06 relaxed those starts. To find two states that a downhill path joins, one charge's structure is then given the other charge and relaxed. Each method relaxed both states at those spins, and followed each along the line through the minima, with closed shells kept unpolarised. Lower electronic states were searched for at both minima's structures, and not at the other points. The points take a looser SCF tolerance than the default, which moved a test's energy by under 0.2 meV. Where the carrier leaves its orbital on the defect, the difference of the two curves is extended as a straight line. Levels have Kumagai and Oba's correction (Phys. Rev. B 89, 195205), and count from that method's own band edges. Cross-sections follow Alkauskas, Yan and Van de Walle (Phys. Rev. B 90, 075202), on each method's anharmonic curves. All take HSE06's electron–phonon coupling with the bands within 26 meV of the edge, uncorrected for the cell's charge, and a point charge's Sommerfeld factor at HSE06's harmonic mean mass. That analysis is by our own code. There is no spin–orbit coupling, dispersion term, vibrational entropy or narrowing of the gap by vibrations.", "lab_check": {"result": "This kind missed most of the marks that were set before it was compared with measurements. Only its levels passed. The figures are HSE06's, mostly for Si, Ge and GaN, and no gate oxide or silicon nitride was checked.", "levels": "Passed in HSE06 and DD-r²SCAN, and missed in the other two. 55 of 57 were found, and missed by 0.13 eV on average (10% of the gap), and by up to 0.67. DD-r²SCAN's missed by 0.13, HISS's by 0.18 and r²SCAN's by 0.28. Differences within a host missed by 0.14 eV, which is 90% of their mean size, though those over 0.2 eV had the right sign in 93% of pairs. The only three in oxides (Ga₂O₃ and ZnO) were all about 0.4 eV too shallow (34 to 71% of their depth). HSE06's gaps of GaN and AlN are 8% too narrow, and the other hybrids' 5 to 16% too wide. Oxides' gaps may be further off.", "relaxation_energies": "Missed. 20 were too large by 0.17 eV on average (53% of the measured mean), as an offset and not a factor, and the other hybrids' were larger still. In GaN about 0.07 eV of that comes from how the measured ones are defined. Changes within a host were good to 28%, and those over 0.1 eV had the right sign in 96% of pairs. Ten phonon energies were 37% too low, largely as they leave out the ions beyond the cell.", "light": "Missed. All 16 energies were too low, by 0.45 eV on average (17%; DD-r²SCAN's missed by 12% and HISS's by 11%) and by up to 1.3 in ZnO, though changes over 0.2 eV within a host all had the right sign. Ten widths in GaN were within 11% on average, but their order was unreliable.", "cross_sections": "Missed badly. 30 of 44 got a value. The 16 that release under three times their relaxation energy were off by a median factor of 10, and by up to 10⁵. The other 14 were off by a median factor of about 6,000, and by up to 10¹⁰ or more, nearly all too low, as were all 7 at attractive centres.", "barriers": "Missed. The cross-sections' own had a value for only 11, which missed by 0.02 eV on average, or as much as their size. Of the 16 classical barriers on the curves, 8 were under 0.1 eV, and the rest were 0.12 to 2.3 eV. So a high barrier or a small cross-section here doesn't show that the real capture is slow."}, "known_error": "A random sample, of 69 levels of 25 defects, was repeated in HSE06 in a cell about twice as large, at one k-point. In gaps over 2 eV the levels moved by 0.3% of the gap on average, the relaxation energies by 1.5% of their mean and the barriers by 5% of theirs. In narrower gaps those were 1.3%, 7% and 27%, the last mostly in a few cases. Cross-sections typically moved under twofold, but at worst by over 10⁵ (in Ge). By the later, fuller set of those repeats, about one in nine distances between the minima, and one in seven Huang–Rhys factors, moved by 10% or more. Searching 26 crossings in all coordinates changed their barriers by about 20% of their mean, and lowered 5 by over 0.1 eV. In a small cell, VASP's HSE06 repeated 172 sums of the two relaxation energies to 0.3% of their mean in the wider gaps, and to 0.5% in the narrower. In one more it ended in another electronic state, and was 55% higher. A barrier that rests on an extended curve is rough. Searching 61 defects again, with three times the random moves, found a lower state at 7 of their 183 stable charges (4%).", "definitions": "Q is the mass-weighted distance along the straight line from the higher charge's minimum (x = 0) to the lower's (x = 1). A charge's relaxation energy is its energy at the other's structure above its own minimum. Its phonon energy is from the cell's curvature along Q about that minimum, and its Huang–Rhys factor counts the phonons in its relaxation. A barrier on the curves is the least classical energy at which the two states meet, with the carrier at its band's edge. Tunnelling or a crossing off the line can make a real activation energy far lower, and a repulsive centre's field adds to it. Marcus's is (released − λ)²/4λ, for the mean relaxation energy λ, where the two are within twofold. A capture is inverted if it releases more than the final charge's relaxation energy. Light's energies are vertical ones, between the level and that band's edge. They're given where they lie in the gap and both charges keep the carrier on the defect, and don't show that it glows. A width is at half height, for a Gaussian. It takes one vibration along the line for all those in the cell, and so is narrower than they would give wherever soft and stiff ones both take part. A cross-section is for direct capture by many phonons alone, into one final structure, and is the coefficient over √(3kT/m), with the density-of-states mass. It leaves out capture through excited or hydrogen-like states, other vibrations, Auger capture and light, so a real one can be far larger. The carrier is taken to be in its band, though many oxides trap holes by themselves. A host's atom between the sites, with an empty site beside it, has sometimes just swung aside by about 1 Å, with its bonds whole. A small v is a vacancy.", "notes_with_values_in_HSE06_unless_they_name_another_method": ["Some of these results are doubtful; see the notes after them."], "band_gap_eV": {"HSE06": 1.09, "DD-r²SCAN": 1.1, "HISS": 1.35, "r²SCAN": 0.77}, "level_above_valence_band_eV": {"HSE06": 0.09, "DD-r²SCAN": 0.14, "HISS": 0.43, "r²SCAN": 0.02}, "distance_between_the_minima_u½Å": {"HSE06": 5.01, "DD-r²SCAN": 5.39, "HISS": 6.8, "r²SCAN": 4.44}, "longest_move_of_an_atom_Å": {"HSE06": 0.24, "DD-r²SCAN": 0.25, "HISS": 0.4, "r²SCAN": 0.21}, "states": [{"charge": 1, "net_spin_μB": 1, "structure_in_HSE06": "A 4-fold site of Si is empty.", "relaxation_is_a_rough_one_from_an_extended_curve_in": "HSE06, DD-r²SCAN and r²SCAN", "relaxation_energy_eV": {"HSE06": 0.19, "DD-r²SCAN": 0.19, "HISS": 0.4, "r²SCAN": 0.14}, "phonon_energy_meV": {"HSE06": 7, "DD-r²SCAN": 8, "HISS": 11, "r²SCAN": 9}, "Huang_Rhys_factor": {"HSE06": 28.0, "DD-r²SCAN": 23.0, "HISS": 35.0, "r²SCAN": 15.0}}, {"charge": 0, "net_spin_μB": 0, "structure_in_HSE06": "A 4-fold site of Si is empty.", "relaxation_energy_eV": {"HSE06": 0.23, "DD-r²SCAN": 0.21, "HISS": 0.37, "r²SCAN": 0.09}, "phonon_energy_meV": {"HSE06": 10, "DD-r²SCAN": 9, "HISS": 10, "r²SCAN": 8}, "Huang_Rhys_factor": {"HSE06": 24.0, "DD-r²SCAN": 23.0, "HISS": 38.0, "r²SCAN": 10.0}}], "electron_capture": {"reaction": "v_Si(+1) + e⁻ → v_Si(0)", "centre": "attractive", "energy_released_eV": {"HSE06": 1.0, "DD-r²SCAN": 0.96, "HISS": 0.92, "r²SCAN": 0.75}, "barrier_rests_on_an_extended_curve_in": "HSE06 and HISS", "barrier_on_the_curves_eV": {"HSE06": 1.16, "DD-r²SCAN": "not found, as the level stops moving", "HISS": "0.3 to 0.7, by where the extension begins", "r²SCAN": "over 2.5"}, "Marcus's_barrier_eV": {"HSE06": 0.72, "DD-r²SCAN": 0.71, "HISS": 0.19, "r²SCAN": 0.88}, "emitted_light_eV": {"HSE06": 0.77, "DD-r²SCAN": 0.74, "HISS": 0.55, "r²SCAN": 0.66}, "its_width_at_0_K_eV": {"HSE06": 0.1, "DD-r²SCAN": 0.04, "r²SCAN": 0.03}, "absorbed_light_that_frees_the_carrier_eV": {"HISS": 1.32}, "doubts_on_the_cross_section": "In HSE06 the capture releases over three times its relaxation energy, where one vibration gives far too little, and other routes usually take over. An attractive centre often captures much faster through its hydrogen-like states.", "direct_multiphonon_cross_section_at_300_K_cm²": {"HSE06": "under 1e-24", "r²SCAN": "under 1e-24"}, "in_HSE06": {"coupling_eV_per_u½Å": 0.0086, "coupling_taken_at": "v_Si(+1)", "Sommerfeld_factor_at_300_K": 6.7}}, "hole_capture": {"reaction": "v_Si(0) + h⁺ → v_Si(+1)", "centre": "neutral", "energy_released_eV": {"HSE06": 0.09, "DD-r²SCAN": 0.14, "HISS": 0.43, "r²SCAN": 0.02}, "barrier_rests_on_an_extended_curve_in": "DD-r²SCAN and HISS", "barrier_on_the_curves_eV": {"HSE06": 0.02, "DD-r²SCAN": 0.0, "HISS": 0.0, "r²SCAN": 0.03}, "Marcus's_barrier_eV": {"HSE06": 0.02, "DD-r²SCAN": 0.0, "HISS": 0.0, "r²SCAN": 0.02}, "absorbed_light_that_frees_the_carrier_eV": {"HSE06": 0.32, "DD-r²SCAN": 0.35, "HISS": 0.8, "r²SCAN": 0.11}, "doubts_on_the_cross_section": "A value over 9.2e-14 cm² passes what s-wave scattering allows at 300 K, so it only shows that the capture is very fast.", "direct_multiphonon_cross_section_at_300_K_cm²": {"HSE06": 3.1e-14, "DD-r²SCAN": 9e-14, "HISS": 1.9e-13, "r²SCAN": 1.2e-14}, "its_range_among_the_hybrids_in_decades": 0.8, "in_HSE06": {"coupling_eV_per_u½Å": 0.02, "coupling_taken_at": "v_Si(+1)", "Sommerfeld_factor_at_300_K": 1.0, "coefficient_at_300_K_cm³_per_s": 5.4e-07, "cross_section_cm²": {"150 K": 3.1e-14, "450 K": 2.7e-14}, "its_activation_energy_near_300_K_eV": -0.01}}, "agreement_between_methods": {"the_level_lies": {"in the gap's lower half": "HSE06, DD-r²SCAN, HISS and r²SCAN"}, "the_lower_barrier_on_the_curves_is": {"the hole's": "HSE06 and r²SCAN"}, "the_electron's_capture_is": {"inverted": "HSE06, DD-r²SCAN, HISS and r²SCAN"}, "the_hole's_capture_is": {"not inverted": "HSE06, DD-r²SCAN and r²SCAN", "inverted": "HISS"}, "range_of_λ_among_the_hybrids_as_percent_of_its_mean": 68}, "atoms_in_HSE06": {"orbital_that_takes_the_carrier": "By Löwdin's projections at x = 0.5 and one k-point, which can make like atoms differ, it has 20% on Ge3 (mostly p), 10% on Ge2 (mostly p) and 10% on Ge4 (mostly p), and 15% on the half of the atoms that is furthest from the defect.", "bonds_and_near_distances_that_change_most_Å_from_+1_to_0": ["Ge2–Ge4 3.674 → 3.200", "Ge3–Ge1 3.668 → 3.200", "Ge4–Ge3 3.782 → 3.641", "Ge4–Si4 2.432 → 2.517", "Ge2–Si3 2.432 → 2.517", "Ge3–Si2 2.432 → 2.516", "Si1–Ge1 2.433 → 2.516", "Si3–Ge5 2.438 → 2.466", "Ge6–Si4 2.438 → 2.466"], "shortest_distances_between_a_vacancy's_neighbours_Å": ["Ge–Ge 3.67 → 3.20 (3.92 in the perfect crystal)", "Ge–Ge 3.67 → 3.20 (3.92 in the perfect crystal)", "Ge–Ge 3.78 → 3.64 (3.92 in the perfect crystal)", "Ge–Ge 3.78 → 3.64 (3.92 in the perfect crystal)", "Ge–Ge 3.78 → 3.64 (3.92 in the perfect crystal)", "Ge–Ge 3.78 → 3.64 (3.92 in the perfect crystal)"], "columns": "atom | place at x = 0, in Å from the defect's middle | move to x = 1, in Å | moments at x = 0 and 1, in μB", "nearest_atoms": ["Ge1 | -1.37 -1.29 -1.29 | -0.06 0.16 0.16 | 0.15 0.00", "Ge2 | 1.37 -1.30 1.30 | 0.05 0.17 -0.17 | 0.15 0.00", "Ge3 | -1.37 1.30 1.30 | -0.05 -0.17 -0.17 | 0.14 0.00", "Ge4 | 1.37 1.30 -1.30 | 0.05 -0.17 0.17 | 0.15 0.00", "Si1 | 0.01 -2.71 -2.71 | -0.04 0.10 0.10 | 0.01 0.00", "Si2 | 0.01 2.71 2.71 | -0.04 -0.10 -0.10 | 0.01 0.00", "Si3 | -0.01 -2.71 2.71 | 0.04 0.10 -0.10 | 0.01 0.00", "Si4 | -0.01 2.71 -2.71 | 0.04 -0.10 0.10 | 0.01 0.00", "Ge5 | 1.39 -4.13 4.13 | -0.01 0.06 -0.06 | 0.01 0.00", "Ge6 | 1.39 4.13 -4.13 | -0.01 -0.06 0.06 | 0.01 0.00"]}, "curves_in_HSE06": {"columns": "x | Q in u½Å | the cell's energy in eV above its own minimum, of v_Si(+1) | of v_Si(0). Brackets mark a point that the curve leaves out, as one charge's electrons are changing their state there or before it, and a dash one that wasn't obtained.", "points": ["-2.62 | -13.11 | 2.609 | –", "-2.04 | -10.24 | 1.411 | –", "-1.59 | -7.98 | 0.744 | –", "-0.82 | -4.12 | 0.123 | (0.526)", "0.00 | 0.00 | 0.000 | 0.233", "0.25 | 1.25 | 0.014 | 0.139", "0.50 | 2.51 | 0.054 | 0.065", "0.75 | 3.76 | 0.113 | 0.017", "1.00 | 5.01 | (0.181) | 0.000", "1.72 | 8.65 | (0.453) | 0.191", "2.23 | 11.18 | (0.949) | 0.684", "2.63 | 13.21 | – | 1.491", "2.98 | 14.94 | – | 2.706"]}, "host_crystal": {"primitive_cell_Å": ["2.7734 -2.7734 0.0000", "-2.7734 0.0000 -2.7734", "2.7734 2.7734 0.0000"], "supercell_matrix": [[3, 6, 3], [3, 0, 3], [3, 0, -3]], "nearest_image_Å": 16.6, "means_over_directions_in_HSE06": {"optical_permittivity": 12.37, "static_permittivity": 12.4}, "masses_of_one_band_and_valley_in_HSE06": {"electron": {"density_of_states": 0.33, "harmonic_mean": 0.26}, "hole": {"density_of_states": 0.46, "harmonic_mean": 0.16}}}, "notes_on_the_results": {"notes_with_values_in_HSE06_unless_they_name_another_method": ["In the search for starts v_Si(0) had another spin within 0.1 eV, so its spin is undecided.", "In r²SCAN the search's lowest v_Si(0) had a net spin of 2 μB, but that method's values here are at HSE06's spin.", "At the other charge's structure v_Si(0) has a lower electronic state than the one whose values are given: by 0.17 eV in HSE06 (net spin 0 μB), 0.25 eV in DD-r²SCAN (net spin 0 μB) and 0.47 eV in HISS (net spin 0 μB).", "In DD-r²SCAN the level stops moving along the line before it reaches the conduction band. An excited state, which an extended curve may follow, or other motions could still take it there, so this doesn't show that electrons are captured slowly.", "In HISS the range of the electron's barrier includes an extension from a point at which two orbitals seem to mix, which tends to be too high.", "In HISS the curves leave out one or more points at or between the minima, from where the energy or slope breaks from their trend, so barriers beyond that are less sure.", "In r²SCAN the bound on the electron's barrier holds only on this straight line. Two parabolas with the mean relaxation energy would cross at under half that height, so a bent path may be far lower."]}, "run_times": ["HSE06 relaxation and search for lower electronic states in our DFT code, 3 runs (215 atoms): 30 to 55 s each on one H200.", "HSE06 in our DFT code: both charges' relaxations, the points of both curves, and the searches for lower electronic states (215 atoms): 374 s on one H200.", "HSE06 relaxation of the perfect supercell, and band edges in the primitive cell, in our DFT code (216 atoms): 20 s on one H200.", "HSE06 electron–phonon couplings with the band edges in our DFT code (215 atoms): 326 s on one H200.", "DD-r²SCAN in our DFT code: both charges' relaxations, the points of both curves, and the searches for lower electronic states (215 atoms): 615 s on one H200.", "DD-r²SCAN relaxation of the perfect supercell, and band edges in the primitive cell, in our DFT code (216 atoms): 28 s on one H200.", "HISS in our DFT code: both charges' relaxations, the points of both curves, and the searches for lower electronic states (215 atoms): 457 s on one H200.", "HISS relaxation of the perfect supercell, and band edges in the primitive cell, in our DFT code (216 atoms): 24 s on one H200.", "r²SCAN in our DFT code: both charges' relaxations, the points of both curves, and the searches for lower electronic states (215 atoms): 2,781 s on 32 vCPUs (AMD EPYC).", "r²SCAN relaxation of the perfect supercell, and band edges in the primitive cell, in our DFT code (216 atoms): 45 s on 32 vCPUs (AMD EPYC)."]}